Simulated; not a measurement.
{"material": "amorphous SiO₂/largely crystalline HfO₂ with an oxide layer of 75% Al and 25% Po", "family": "dipole layers between amorphous silica and largely crystalline hafnia", "design": {"dopant": "Po", "codopant": "Al", "share": 75}, "added_cations_1e14_per_cm2": {"Al": 5.44, "Po": 1.81}, "method": "Learned potentials made this structure. NEP89 quenched the two films, and PET-MAD relaxed them, and then, with every mass set to 25 u, melted the middle of the stack at 5000 K, held it at 3200 K for 4.5 ps, cooled it to 1400 K in 9 ps and then to 100 K, and relaxed it. r²SCAN at 500 eV (PAW, Γ point, dipole correction) then relaxed it for up to 12 steps, towards 0.12 eV/Å. Atoms tagged 0 stayed where the potentials put them, and those tagged 2 moved as one body. The undoped stacks' and crystalline oxides' values were calculated beforehand in the DFT code, with the same PAW files. A threshold shift is the vacuum step of a blank, which is the same stack with a layer of HfO₂, less this stack's.", "check_against_measurements": "This method missed its check: for six elements, differences between mean shifts were 0.32 V off, where 0.25 was allowed and predicting no change gives 0.44. That supports a large change's direction, and not its size. The other quantities are unchecked. Measured with Al alone, in other stacks: +40 mV for each 10¹⁴/cm² (Suarez-Segovia et al., IEEE Electron Device Letters), and +0.12 V for 0.56 nm of its oxide (Zheng et al., IEEE Transactions on Electron Devices, 2022). No measured shift was compared for Po.", "limits": "There is no silicon channel, gate metal or fixed charge, and the layer was put at the interface by hand. The potentials have no explicit long-range electrostatics. PET-MAD's energies favour large dipoles more than r²SCAN's do, so it probably exaggerates differences between layers. The slab's free faces can set its gap. The melt's height is fixed by an assumed volume for each oxide, which the added thickness mostly repeats.", "note": "This is one small glass. Its step scatters from glass to glass by 0.6 to 1.2 V, depending on the layer, so only the mean of many is a prediction. A state's shares are as the DFT code divides it among the atoms, and another division would give other shares.", "zero_of_the_shifts": "The blank only adds HfO₂ to HfO₂, which should shift nothing, yet its vacuum step lies 0.26 ± 0.05 V from that of the stack with no layer, for an unknown cause. So the zero of these shifts is unsure by about that much, and those from the blank were mostly more negative than the measured ones.", "threshold_shift_of_all_cells_V": {"mean": -0.368, "standard_error": 0.079, "cells": 126, "mean_from_the_stack_with_no_layer": -0.106}, "r2SCAN": {"vacuum_step_hafnia_less_silica_eV": -1.921, "slab_gap_eV": 3.476, "highest_filled_state_shares": {"O": 0.87, "Si": 0.02, "Hf": 0.01, "Al": 0.02, "Po": 0.08}, "lowest_empty_state_shares": {"O": 0.47, "Si": 0.02, "Hf": 0.01, "Al": 0.02, "Po": 0.48}, "threshold_shift_V": 0.57, "largest_force_left_eV_per_angstrom": 0.136, "dopants": {"Al": {"effective_coordination_number": 3.99, "oxygen_bond_angstrom": 1.77, "share_of_its_oxygens_on_Si": 0.24, "share_of_its_oxygens_on_Hf": 0.62}, "Po": {"effective_coordination_number": 4.09, "oxygen_bond_angstrom": 2.099, "share_of_its_oxygens_on_Si": 0.44, "share_of_its_oxygens_on_Hf": 0.22}}, "Si_O_Si_bridges": 43, "oxygens_on_one_Si": 10, "O_O_bonds": 0}, "structure_from_the_learned_potentials": {"cell_angstrom": [10.5, 10.5, 29.0], "elements": "O O O O Si O O Si O Si O Si O O O O O Si Si O O Si Si Si O Si O O O Si O O O Si Si O O O Si O Si O O Si O Si O O Si O O O O O Si O O O O O O Si O Si Si O O O Si O O Si O O Hf O O O O O Hf O Hf Hf O O O Hf Hf O Hf Hf O O Hf Hf O O O O O O O O O Hf O O Hf Hf O O O O O O O Hf O O O Hf Hf Hf O Hf Hf O O O Hf O O O Hf O O O Hf O Hf O Hf O Al O O Al O O O Al Al O O O O Al O O O O Po Po Al", "tags": "111010101100111010101010011111110101000001110000000000011001110011110001112212122212112122222111111122121221212212112121112111222212211221112122111111111111111111111", "positions_angstrom": [[2.856, 5.843, 11.78], [7.77, 8.243, 10.003], [9.684, 2.098, 12.316], [5.884, 2.443, 5.764], [0.707, 1.818, 11.851], [0.564, 1.267, 5.679], [7.074, 2.481, 12.446], [8.22, 1.629, 8.564], [8.986, 6.068, 9.544], [4.087, 5.482, 10.741], [4.979, 0.571, 7.53], [3.121, 4.092, 7.947], [3.936, 10.218, 12.06], [0.6, 9.364, 9.986], [1.201, 8.003, 12.169], [8.508, 2.124, 5.524], [9.345, 9.229, 11.925], [9.2, 8.319, 6.141], [1.643, 8.402, 9.222], [8.0, 7.351, 5.535], [5.525, 0.737, 10.198], [5.835, 0.018, 8.782], [8.113, 8.266, 11.581], [1.862, 1.843, 9.041], [3.276, 1.653, 5.895], [4.43, 7.979, 9.21], [8.333, 1.936, 10.112], [3.438, 4.817, 9.392], [0.212, 5.569, 11.606], [1.462, 6.568, 11.409], [8.484, 4.233, 11.306], [1.496, 6.905, 9.821], [7.012, 6.582, 7.812], [9.186, 5.618, 11.089], [3.934, 6.487, 6.434], [3.15, 8.902, 9.552], [9.583, 1.3, 7.761], [5.411, 6.386, 5.74], [4.66, 1.943, 6.714], [0.157, 7.94, 5.492], [6.974, 6.236, 6.211], [0.981, 0.231, 12.2], [3.139, 1.514, 9.997], [8.381, 2.644, 11.565], [1.915, 0.639, 7.95], [9.534, 1.0, 6.157], [1.792, 3.168, 8.079], [2.84, 7.321, 5.575], [8.152, 7.243, 8.772], [7.395, 0.229, 8.376], [2.162, 9.77, 5.689], [4.149, 7.168, 7.876], [7.429, 4.682, 5.893], [3.195, 5.057, 6.659], [1.643, 8.293, 6.072], [4.347, 2.244, 12.184], [4.774, 6.925, 10.369], [9.048, 9.944, 5.89], [7.467, 2.858, 7.806], [8.415, 6.724, 12.039], [5.251, 4.719, 11.52], [4.196, 1.001, 11.128], [4.41, 3.12, 7.803], [1.981, 0.748, 6.304], [1.98, 5.123, 16.472], [0.715, 1.992, 10.196], [5.645, 8.942, 8.878], [1.692, 2.767, 12.684], [7.337, 3.072, 6.198], [9.196, 7.953, 7.744], [1.437, 8.235, 7.669], [0.439, 9.348, 11.614], [4.796, 8.412, 14.4], [0.232, 8.559, 19.694], [2.122, 0.435, 23.08], [0.369, 6.834, 23.504], [4.008, 0.387, 19.596], [2.125, 9.682, 21.496], [7.238, 0.562, 19.533], [5.622, 9.689, 21.492], [9.121, 0.436, 23.078], [5.622, 7.162, 21.693], [9.021, 9.901, 19.38], [5.622, 0.439, 23.077], [9.059, 6.086, 17.736], [7.616, 7.626, 15.509], [5.622, 1.912, 21.687], [4.074, 1.853, 18.16], [7.373, 8.276, 21.976], [7.372, 4.393, 23.449], [5.621, 5.688, 23.081], [0.373, 3.021, 21.978], [3.873, 4.392, 23.453], [0.454, 3.399, 19.815], [7.174, 6.798, 17.467], [7.5, 2.066, 18.131], [7.595, 10.309, 15.45], [0.563, 5.952, 19.244], [2.576, 10.056, 14.617], [4.06, 2.838, 16.374], [0.372, 4.391, 23.449], [9.122, 7.157, 21.683], [0.399, 0.593, 19.472], [7.375, 6.836, 23.503], [7.36, 8.588, 19.917], [7.373, 3.026, 21.975], [2.122, 7.154, 21.69], [9.083, 0.802, 17.837], [3.871, 8.274, 21.98], [9.224, 4.763, 19.312], [7.372, 9.643, 23.451], [0.37, 9.641, 23.447], [7.475, 3.314, 19.874], [2.122, 1.904, 21.688], [3.702, 8.427, 19.77], [1.907, 8.769, 17.677], [3.87, 6.834, 23.508], [5.665, 4.59, 19.511], [9.123, 1.907, 21.688], [5.642, 0.557, 17.526], [3.714, 3.203, 19.732], [2.148, 4.714, 19.384], [3.871, 3.025, 21.978], [1.422, 10.158, 16.097], [3.024, 5.931, 17.517], [2.1, 9.932, 19.369], [2.121, 5.685, 23.082], [5.621, 4.44, 21.494], [3.871, 1.584, 23.504], [3.873, 9.643, 23.453], [0.29, 2.039, 17.951], [7.371, 1.586, 23.502], [9.119, 9.685, 21.493], [0.822, 6.218, 16.342], [5.694, 9.678, 19.308], [9.123, 4.434, 21.492], [0.372, 1.582, 23.507], [7.186, 5.805, 19.284], [0.123, 7.452, 17.748], [4.044, 5.794, 19.67], [9.122, 5.687, 23.075], [8.682, 8.59, 17.725], [0.373, 8.271, 21.975], [2.124, 4.433, 21.497], [3.927, 7.164, 18.517], [9.146, 3.34, 17.912], [2.292, 0.899, 17.794], [4.11, 9.969, 13.782], [5.704, 3.229, 18.09], [4.959, 0.779, 14.577], [6.87, 8.662, 12.566], [8.631, 9.122, 15.985], [5.651, 3.702, 16.057], [2.446, 4.55, 15.042], [5.474, 7.923, 17.989], [10.37, 8.892, 15.913], [0.547, 1.416, 16.078], [6.256, 0.809, 15.705], [1.625, 3.856, 17.546], [6.908, 2.423, 16.106], [6.164, 5.367, 16.548], [5.108, 3.774, 14.24], [3.174, 2.686, 14.307], [6.287, 7.24, 13.926], [5.624, 3.374, 12.548]]}, "structure_after_r2SCAN": {"cell_angstrom": [10.5, 10.5, 29.0], "elements": "O O O O Si O O Si O Si O Si O O O O O Si Si O O Si Si Si O Si O O O Si O O O Si Si O O O Si O Si O O Si O Si O O Si O O O O O Si O O O O O O Si O Si Si O O O Si O O Si O O Hf O O O O O Hf O Hf Hf O O O Hf Hf O Hf Hf O O Hf Hf O O O O O O O O O Hf O O Hf Hf O O O O O O O Hf O O O Hf Hf Hf O Hf Hf O O O Hf O O O Hf O O O Hf O Hf O Hf O Al O O Al O O O Al Al O O O O Al O O O O Po Po Al", "tags": "111010101100111010101010011111110101000001110000000000011001110011110001112212122212112122222111111122121221212212112121112111222212211221112122111111111111111111111", "positions_angstrom": [[2.804, 5.819, 11.782], [7.73, 8.221, 9.996], [9.61, 2.076, 12.292], [5.884, 2.443, 5.764], [0.587, 1.746, 11.739], [0.564, 1.267, 5.679], [7.014, 2.501, 12.476], [8.22, 1.629, 8.564], [8.993, 6.07, 9.535], [4.04, 5.482, 10.745], [4.979, 0.571, 7.53], [3.121, 4.092, 7.947], [3.741, 10.176, 11.888], [0.492, 9.273, 9.964], [1.112, 7.949, 12.144], [8.508, 2.124, 5.524], [9.247, 9.166, 11.955], [9.2, 8.319, 6.141], [1.592, 8.354, 9.223], [8.0, 7.351, 5.535], [5.513, 0.74, 10.196], [5.835, 0.018, 8.782], [8.025, 8.2, 11.58], [1.862, 1.843, 9.041], [3.276, 1.653, 5.895], [4.392, 7.978, 9.217], [8.267, 1.898, 10.123], [3.435, 4.807, 9.397], [0.162, 5.503, 11.597], [1.399, 6.514, 11.393], [8.422, 4.197, 11.24], [1.453, 6.848, 9.806], [7.012, 6.582, 7.812], [9.142, 5.577, 11.067], [3.934, 6.487, 6.434], [3.089, 8.863, 9.571], [9.583, 1.3, 7.761], [5.411, 6.386, 5.74], [4.66, 1.943, 6.714], [0.157, 7.94, 5.492], [6.974, 6.236, 6.211], [0.854, 0.18, 12.138], [3.137, 1.592, 9.972], [8.3, 2.627, 11.559], [1.915, 0.639, 7.95], [9.534, 1.0, 6.157], [1.792, 3.168, 8.079], [2.84, 7.321, 5.575], [8.152, 7.243, 8.772], [7.395, 0.229, 8.376], [2.162, 9.77, 5.689], [4.149, 7.168, 7.876], [7.429, 4.682, 5.893], [3.195, 5.057, 6.659], [1.643, 8.293, 6.072], [4.314, 2.199, 12.14], [4.733, 6.927, 10.394], [9.048, 9.944, 5.89], [7.467, 2.858, 7.806], [8.347, 6.658, 12.018], [5.193, 4.743, 11.583], [4.155, 0.978, 11.064], [4.41, 3.12, 7.803], [1.981, 0.748, 6.304], [1.524, 4.785, 16.1], [0.633, 1.902, 10.104], [5.602, 8.953, 8.915], [1.632, 2.7, 12.465], [7.337, 3.072, 6.198], [9.196, 7.953, 7.744], [1.437, 8.235, 7.669], [0.327, 9.278, 11.584], [4.444, 8.155, 14.063], [-0.191, 8.145, 19.335], [1.664, -0.008, 22.673], [-0.088, 6.391, 23.097], [3.53, -0.041, 19.257], [1.668, 9.239, 21.089], [6.839, 0.092, 19.187], [5.165, 9.246, 21.085], [8.663, -0.007, 22.671], [5.164, 6.719, 21.286], [8.66, 9.533, 19.002], [5.164, -0.004, 22.67], [8.603, 5.715, 17.433], [7.108, 7.228, 15.336], [5.164, 1.469, 21.28], [3.589, 1.433, 17.841], [6.915, 7.833, 21.569], [6.915, 3.95, 23.042], [5.164, 5.245, 22.674], [-0.084, 2.578, 21.571], [3.416, 3.95, 23.046], [0.024, 2.986, 19.416], [6.836, 6.659, 17.606], [7.123, 1.658, 17.837], [7.156, 9.938, 15.17], [0.136, 5.547, 18.871], [2.212, 9.727, 14.339], [3.644, 2.617, 16.183], [-0.086, 3.948, 23.042], [8.665, 6.714, 21.276], [-0.042, 0.197, 19.121], [6.917, 6.393, 23.096], [6.884, 8.053, 19.374], [6.915, 2.583, 21.568], [1.664, 6.711, 21.283], [8.692, 0.405, 17.468], [3.413, 7.831, 21.573], [8.83, 4.349, 18.961], [6.915, 9.2, 23.044], [-0.087, 9.198, 23.04], [7.106, 2.915, 19.489], [1.664, 1.461, 21.282], [3.197, 7.987, 19.381], [1.377, 8.406, 17.268], [3.412, 6.391, 23.101], [5.332, 4.252, 19.058], [8.666, 1.464, 21.282], [5.179, 0.124, 17.192], [3.152, 2.757, 19.348], [1.737, 4.313, 18.999], [3.414, 2.582, 21.571], [0.93, 9.788, 15.7], [2.474, 5.635, 17.183], [1.629, 9.505, 18.985], [1.664, 5.242, 22.675], [5.164, 3.997, 21.087], [3.414, 1.141, 23.097], [3.416, 9.2, 23.046], [-0.132, 1.668, 17.55], [6.913, 1.143, 23.095], [8.662, 9.242, 21.086], [0.306, 5.801, 15.917], [5.204, 9.316, 18.906], [8.665, 3.991, 21.085], [-0.086, 1.14, 23.1], [6.914, 5.436, 19.24], [-0.281, 7.017, 17.362], [3.643, 5.363, 19.268], [8.664, 5.244, 22.668], [8.356, 8.23, 17.372], [-0.085, 7.828, 21.568], [1.667, 3.99, 21.09], [3.499, 6.744, 18.141], [8.73, 2.954, 17.525], [1.818, 0.486, 17.415], [3.758, 9.725, 13.561], [5.269, 2.622, 17.958], [4.534, 0.554, 14.39], [6.734, 8.538, 12.516], [8.186, 8.706, 15.617], [5.268, 3.419, 16.017], [2.153, 4.323, 14.707], [4.96, 7.621, 17.611], [9.906, 8.506, 15.432], [0.117, 1.076, 15.679], [5.861, 0.474, 15.457], [1.169, 3.499, 17.132], [6.485, 2.095, 15.89], [5.648, 4.948, 16.963], [4.904, 3.696, 14.213], [2.992, 2.508, 14.076], [5.961, 7.039, 13.632], [5.542, 3.349, 12.562]]}, "run_times": ["melt and quench of 2 cells with the learned potential PET-MAD, 64 runs (165 atoms): 3,810 to 7,407 s each on 4 vCPUs (AMD EPYC).", "r²SCAN relaxation, 127 runs (165 atoms): 298 to 1,766 s each on 16 vCPUs (AMD EPYC, Intel Xeon).", "HSE06 single point, 4 runs (165 atoms): 636 to 881 s each on 16 vCPUs (AMD EPYC, Intel Xeon)."]}